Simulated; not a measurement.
{"material": "amorphous Si₀.₇Ge₀.₃O₂ on 4H-SiC", "family": "amorphous insulators on GaN and silicon carbide", "design": {"channel": "4H-SiC", "host": "Si", "guest": "Ge", "share": 0.3, "nitrogen": 0}, "what": "one periodic stack of amorphous Si₀.₇Ge₀.₃O₂ and 4H-SiC(0001), with two interfaces", "formula": "C120Ge11H24O84Si145", "method": "Quenched from the melt with the learned potential PET-MAD, and partly relaxed in r²SCAN with the channel's inner planes held. The barriers use this stack's line-up, HSE06 edges for the channel, and dielectric-dependent PBE0 edges for the vibrating glass. The channel is two mirrored halves, whose backs are capped with hydrogen and face each other across a gap.", "check_against_measurements": {"summary": "Barriers for holes were compared with 18 photoemission values from three groups, mostly of simple oxides on GaN. A change of insulator within one group's values was 0.63 eV off, against 1.03 eV for predicting no change, but among the metal oxides alone it was hardly better than predicting no change. Barriers for electrons failed the same check (1.6 eV off, no better than no change), and oxynitrides, the interface's own dipole and the other properties are unchecked.", "properties": {"barrier for holes": {"bar": "missed, with an error in a change of 0.63 eV, where 0.5 was allowed and predicting no change gives 1.03", "least_change_taken_as_resolved": "0.65 eV"}}, "failed": {"barrier for electrons": "an error in a change of 1.63 eV, against a bar of 0.50 and 1.60 for predicting no change"}}, "known_limit": "Against 12 measured cases on GaN and SiC, ten of this method's conduction edges were within about 0.8 eV, as often high as low. MgO's was about 3 eV too low, and that of an oxide of Al and Ti 1.5 eV too high. So a change in the barrier for electrons between insulators was no better than predicting none.", "caveats": ["By our own rule, a cell is partly crystallised if its cations' strongest Bragg peak is over half a perfect crystal's. Glassy ones have 0.15 to 0.4 of it, and some lie between.", "The hybrid's gaps of these glasses can miss those of real films by about 2 eV either way. Silica's is 9.9 eV against a measured 8.9 (Afanas'ev and Stesmans, 2000), and MgO's barriers on GaN are 2.3 eV for holes and 0.1 for electrons, against a measured 1.2 and 2.8 (Supardan and colleagues, 2019)."], "against_photoemission": "This very pair wasn't compared. In the check's SiO₂ on 4H-SiC, the insulator's conduction edge over the channel's valence edge is 0.13 eV above one group's measured value, and the barrier for holes is 0.88 eV above one group's measured value. This design may miss by another amount.", "quench_ps": 13.8, "partly_crystallised": false, "strongest_bragg_peak_of_the_cations": 0.23, "barriers_ev": {"electrons": 0.966, "holes": 4.051}, "r2scan_gap_at_one_k_point_ev": 1.823, "largest_force_left_ev_angstrom": 0.249, "structure_from_learned_potential": {"lattice_angstrom": [[9.228, 5.328, 0.0], [-9.228, 5.328, 0.0], [0.0, 0.0, 46.346]], "sites_fractional": [["Si", 0.998, 0.5046, 0.59], ["Si", 0.1705, 0.8394, 0.5911], ["Si", 0.9987, 0.0033, 0.5927], ["Si", 0.1708, 0.345, 0.5916], ["Si", 0.3337, 0.6692, 0.5913], ["Si", 0.3345, 0.1694, 0.5906], ["Si", 0.5026, 0.5052, 0.59], ["Si", 0.6668, 0.8331, 0.5912], ["Si", 0.5001, 0.0051, 0.5911], ["Si", 0.6729, 0.3417, 0.5929], ["Si", 0.831, 0.6702, 0.5898], ["Si", 0.8405, 0.1699, 0.5914], ["C", 0.1677, 0.6706, 0.5779], ["C", 0.3348, 0.0039, 0.5761], ["C", 0.1665, 0.1724, 0.5793], ["C", 0.3361, 0.5047, 0.5771], ["C", 0.5009, 0.8371, 0.5787], ["C", 0.5029, 0.3366, 0.5786], ["C", 0.6666, 0.67, 0.5757], ["C", 0.8332, 0.0007, 0.5779], ["C", 0.6713, 0.1718, 0.5794], ["C", 0.8332, 0.5046, 0.5768], ["C", 0.0016, 0.8379, 0.5788], ["C", 0.0024, 0.3385, 0.5774], ["Si", 0.167, 0.6675, 0.537], ["Si", 0.3335, 0.0004, 0.5364], ["Si", 0.1662, 0.1676, 0.5376], ["Si", 0.3336, 0.5007, 0.5367], ["Si", 0.5001, 0.8338, 0.5373], ["Si", 0.5009, 0.3338, 0.5373], ["Si", 0.6665, 0.6672, 0.5362], ["Si", 0.8332, 0.9998, 0.5371], ["Si", 0.6675, 0.1678, 0.5377], ["Si", 0.8328, 0.5004, 0.5366], ["Si", 0.0004, 0.8344, 0.5373], ["Si", 0.0004, 0.334, 0.5369], ["C", 0.1667, 0.5, 0.5235], ["C", 0.3333, 0.8333, 0.5235], ["C", 0.1667, 1.0, 0.5235], ["C", 0.3333, 0.3333, 0.5235], ["C", 0.5, 0.6667, 0.5235], ["C", 0.5, 0.1667, 0.5235], ["C", 0.6667, 0.5, 0.5235], ["C", 0.8333, 0.8333, 0.5235], ["C", 0.6667, 1.0, 0.5235], ["C", 0.8333, 0.3333, 0.5235], ["C", 0.0, 0.6667, 0.5235], ["C", 0.0, 0.1667, 0.5235], ["Si", 0.1667, 0.5, 0.4826], ["Si", 0.3333, 0.8333, 0.4826], ["Si", 0.1667, 1.0, 0.4826], ["Si", 0.3333, 0.3333, 0.4826], ["Si", 0.5, 0.6667, 0.4826], ["Si", 0.5, 0.1667, 0.4826], ["Si", 0.6667, 0.5, 0.4826], ["Si", 0.8333, 0.8333, 0.4826], ["Si", 0.6667, 1.0, 0.4826], ["Si", 0.8333, 0.3333, 0.4826], ["Si", 0.0, 0.6667, 0.4826], ["Si", 0.0, 0.1667, 0.4826], ["C", 0.1667, 0.6667, 0.469], ["C", 0.3333, 0.0, 0.469], ["C", 0.1667, 0.1667, 0.469], ["C", 0.3333, 0.5, 0.469], ["C", 0.5, 0.8333, 0.469], ["C", 0.5, 0.3333, 0.469], ["C", 0.6667, 0.6667, 0.469], ["C", 0.8333, 0.0, 0.469], ["C", 0.6667, 0.1667, 0.469], ["C", 0.8333, 0.5, 0.469], ["C", 0.0, 0.8333, 0.469], ["C", 0.0, 0.3333, 0.469], ["Si", 0.1667, 0.6667, 0.4283], ["Si", 0.3333, 0.0, 0.4283], ["Si", 0.1667, 0.1667, 0.4283], ["Si", 0.3333, 0.5, 0.4283], ["Si", 0.5, 0.8333, 0.4283], ["Si", 0.5, 0.3333, 0.4283], ["Si", 0.6667, 0.6667, 0.4283], ["Si", 0.8333, 0.0, 0.4283], ["Si", 0.6667, 0.1667, 0.4283], ["Si", 0.8333, 0.5, 0.4283], ["Si", 0.0, 0.8333, 0.4283], ["Si", 0.0, 0.3333, 0.4283], ["C", 1.0, 0.5, 0.4149], ["C", 0.1667, 0.8333, 0.4149], ["C", 0.0, 0.0, 0.4149], ["C", 0.1667, 0.3333, 0.4149], ["C", 0.3333, 0.6667, 0.4149], ["C", 0.3333, 0.1667, 0.4149], ["C", 0.5, 0.5, 0.4149], ["C", 0.6667, 0.8333, 0.4149], ["C", 0.5, 1.0, 0.4149], ["C", 0.6667, 0.3333, 0.4149], ["C", 0.8333, 0.6667, 0.4149], ["C", 0.8333, 0.1667, 0.4149], ["Si", 1.0, 0.5, 0.374], ["Si", 0.1667, 0.8333, 0.374], ["Si", 0.0, 0.0, 0.374], ["Si", 0.1667, 0.3333, 0.374], ["Si", 0.3333, 0.6667, 0.374], ["Si", 0.3333, 0.1667, 0.374], ["Si", 0.5, 0.5, 0.374], ["Si", 0.6667, 0.8333, 0.374], ["Si", 0.5, 1.0, 0.374], ["Si", 0.6667, 0.3333, 0.374], ["Si", 0.8333, 0.6667, 0.374], ["Si", 0.8333, 0.1667, 0.374], ["C", 0.1667, 0.6667, 0.3604], ["C", 0.3333, 0.0, 0.3604], ["C", 0.1667, 0.1667, 0.3604], ["C", 0.3333, 0.5, 0.3604], ["C", 0.5, 0.8333, 0.3604], ["C", 0.5, 0.3333, 0.3604], ["C", 0.6667, 0.6667, 0.3604], ["C", 0.8333, 0.0, 0.3604], ["C", 0.6667, 0.1667, 0.3604], ["C", 0.8333, 0.5, 0.3604], ["C", 0.0, 0.8333, 0.3604], ["C", 0.0, 0.3333, 0.3604], ["H", 0.1667, 0.6667, 0.3373], ["H", 0.3333, 0.0, 0.3373], ["H", 0.1667, 0.1667, 0.3373], ["H", 0.3333, 0.5, 0.3373], ["H", 0.5, 0.8333, 0.3373], ["H", 0.5, 0.3333, 0.3373], ["H", 0.6667, 0.6667, 0.3373], ["H", 0.8333, 0.0, 0.3373], ["H", 0.6667, 0.1667, 0.3373], ["H", 0.8333, 0.5, 0.3373], ["H", 0.0, 0.8333, 0.3373], ["H", 0.0, 0.3333, 0.3373], ["Si", 0.0092, 0.5084, 0.9991], ["Si", 0.1638, 0.8311, 0.9998], ["Si", 0.0012, 0.0045, 0.0], ["Si", 0.1706, 0.3336, 0.9992], ["Si", 0.3299, 0.67, 0.9993], ["Si", 0.3361, 0.1747, 0.9997], ["Si", 0.5041, 0.5069, 0.0013], ["Si", 0.6642, 0.8358, 0.001], ["Si", 0.4982, 0.0045, 0.9987], ["Si", 0.6715, 0.3377, 1.0], ["Si", 0.8344, 0.6627, 0.9981], ["Si", 0.8348, 0.1663, 0.9993], ["C", 0.169, 0.6706, 0.0153], ["C", 0.332, 0.0039, 0.0124], ["C", 0.1682, 0.1685, 0.014], ["C", 0.3339, 0.5032, 0.013], ["C", 0.4977, 0.8367, 0.0132], ["C", 0.5039, 0.3378, 0.0137], ["C", 0.6718, 0.6712, 0.0135], ["C", 0.8336, 0.0013, 0.0139], ["C", 0.668, 0.1682, 0.0125], ["C", 0.8379, 0.5018, 0.0136], ["C", 0.9977, 0.8343, 0.0121], ["C", 0.0028, 0.3351, 0.0119], ["Si", 0.1671, 0.6672, 0.0547], ["Si", 0.333, 0.0005, 0.0537], ["Si", 0.1669, 0.1669, 0.0544], ["Si", 0.3329, 0.5005, 0.054], ["Si", 0.4989, 0.834, 0.0541], ["Si", 0.5007, 0.334, 0.0543], ["Si", 0.6683, 0.6676, 0.0543], ["Si", 0.8335, 0.0002, 0.0544], ["Si", 0.667, 0.1668, 0.0538], ["Si", 0.8345, 0.5006, 0.0541], ["Si", 0.9991, 0.833, 0.0536], ["Si", 0.0006, 0.3338, 0.0535], ["C", 0.1667, 0.5, 0.0678], ["C", 0.3333, 0.8333, 0.0678], ["C", 0.1667, 1.0, 0.0678], ["C", 0.3333, 0.3333, 0.0678], ["C", 0.5, 0.6667, 0.0678], ["C", 0.5, 0.1667, 0.0678], ["C", 0.6667, 0.5, 0.0678], ["C", 0.8333, 0.8333, 0.0678], ["C", 0.6667, 1.0, 0.0678], ["C", 0.8333, 0.3333, 0.0678], ["C", 0.0, 0.6667, 0.0678], ["C", 0.0, 0.1667, 0.0678], ["Si", 0.1667, 0.5, 0.1087], ["Si", 0.3333, 0.8333, 0.1087], ["Si", 0.1667, 1.0, 0.1087], ["Si", 0.3333, 0.3333, 0.1087], ["Si", 0.5, 0.6667, 0.1087], ["Si", 0.5, 0.1667, 0.1087], ["Si", 0.6667, 0.5, 0.1087], ["Si", 0.8333, 0.8333, 0.1087], ["Si", 0.6667, 1.0, 0.1087], ["Si", 0.8333, 0.3333, 0.1087], ["Si", 0.0, 0.6667, 0.1087], ["Si", 0.0, 0.1667, 0.1087], ["C", 0.1667, 0.6667, 0.1223], ["C", 0.3333, 0.0, 0.1223], ["C", 0.1667, 0.1667, 0.1223], ["C", 0.3333, 0.5, 0.1223], ["C", 0.5, 0.8333, 0.1223], ["C", 0.5, 0.3333, 0.1223], ["C", 0.6667, 0.6667, 0.1223], ["C", 0.8333, 0.0, 0.1223], ["C", 0.6667, 0.1667, 0.1223], ["C", 0.8333, 0.5, 0.1223], ["C", 0.0, 0.8333, 0.1223], ["C", 0.0, 0.3333, 0.1223], ["Si", 0.1667, 0.6667, 0.163], ["Si", 0.3333, 0.0, 0.163], ["Si", 0.1667, 0.1667, 0.163], ["Si", 0.3333, 0.5, 0.163], ["Si", 0.5, 0.8333, 0.163], ["Si", 0.5, 0.3333, 0.163], ["Si", 0.6667, 0.6667, 0.163], ["Si", 0.8333, 0.0, 0.163], ["Si", 0.6667, 0.1667, 0.163], ["Si", 0.8333, 0.5, 0.163], ["Si", 0.0, 0.8333, 0.163], ["Si", 0.0, 0.3333, 0.163], ["C", 1.0, 0.5, 0.1765], ["C", 0.1667, 0.8333, 0.1765], ["C", 0.0, 0.0, 0.1765], ["C", 0.1667, 0.3333, 0.1765], ["C", 0.3333, 0.6667, 0.1765], ["C", 0.3333, 0.1667, 0.1765], ["C", 0.5, 0.5, 0.1765], ["C", 0.6667, 0.8333, 0.1765], ["C", 0.5, 1.0, 0.1765], ["C", 0.6667, 0.3333, 0.1765], ["C", 0.8333, 0.6667, 0.1765], ["C", 0.8333, 0.1667, 0.1765], ["Si", 1.0, 0.5, 0.2173], ["Si", 0.1667, 0.8333, 0.2173], ["Si", 0.0, 0.0, 0.2173], ["Si", 0.1667, 0.3333, 0.2173], ["Si", 0.3333, 0.6667, 0.2173], ["Si", 0.3333, 0.1667, 0.2173], ["Si", 0.5, 0.5, 0.2173], ["Si", 0.6667, 0.8333, 0.2173], ["Si", 0.5, 1.0, 0.2173], ["Si", 0.6667, 0.3333, 0.2173], ["Si", 0.8333, 0.6667, 0.2173], ["Si", 0.8333, 0.1667, 0.2173], ["C", 0.1667, 0.6667, 0.2309], ["C", 0.3333, 0.0, 0.2309], ["C", 0.1667, 0.1667, 0.2309], ["C", 0.3333, 0.5, 0.2309], ["C", 0.5, 0.8333, 0.2309], ["C", 0.5, 0.3333, 0.2309], ["C", 0.6667, 0.6667, 0.2309], ["C", 0.8333, 0.0, 0.2309], ["C", 0.6667, 0.1667, 0.2309], ["C", 0.8333, 0.5, 0.2309], ["C", 0.0, 0.8333, 0.2309], ["C", 0.0, 0.3333, 0.2309], ["H", 0.1667, 0.6667, 0.254], ["H", 0.3333, 0.0, 0.254], ["H", 0.1667, 0.1667, 0.254], ["H", 0.3333, 0.5, 0.254], ["H", 0.5, 0.8333, 0.254], ["H", 0.5, 0.3333, 0.254], ["H", 0.6667, 0.6667, 0.254], ["H", 0.8333, 0.0, 0.254], ["H", 0.6667, 0.1667, 0.254], ["H", 0.8333, 0.5, 0.254], ["H", 0.0, 0.8333, 0.254], ["H", 0.0, 0.3333, 0.254], ["O", 0.182, 0.3194, 0.9639], ["Si", 0.4508, 0.9736, 0.9304], ["O", 0.2099, 0.0334, 0.77], ["O", 0.1686, 0.481, 0.7342], ["O", 0.3509, 0.5348, 0.6762], ["O", 0.0081, 0.7143, 0.8215], ["O", 0.3754, 0.6766, 0.776], ["O", 0.6486, 0.8377, 0.9664], ["O", 0.2367, 0.039, 0.8681], ["O", 0.5145, 0.5246, 0.9668], ["O", 0.4916, 0.521, 0.8535], ["O", 0.3658, 0.4164, 0.9222], ["Si", 0.3468, 0.1382, 0.8929], ["Si", 0.7588, 0.4826, 0.9424], ["O", 0.9719, 0.8545, 0.8682], ["O", 0.7585, 0.6586, 0.8421], ["O", 0.0025, 0.3797, 0.8807], ["O", 0.844, 0.4406, 0.9192], ["Ge", 0.2397, 0.5695, 0.7007], ["Si", 0.4591, 0.3723, 0.8384], ["O", 0.546, 0.2506, 0.7028], ["Si", 0.4536, 0.074, 0.6988], ["O", 0.3353, 0.1514, 0.6256], ["Si", 0.5475, 0.7665, 0.7818], ["O", 0.4947, 0.0214, 0.9638], ["O", 0.8891, 0.9702, 0.7628], ["Si", 0.0791, 0.0182, 0.8575], ["Si", 0.6213, 0.683, 0.8439], ["Ge", 0.8506, 0.4481, 0.6506], ["O", 0.871, 0.2012, 0.776], ["O", 0.2905, 0.2349, 0.7255], ["O", 0.584, 0.3959, 0.815], ["Ge", 0.236, 0.6504, 0.7529], ["O", 0.5201, 0.9964, 0.8539], ["O", 0.3253, 0.6553, 0.6264], ["O", 0.8338, 0.78, 0.7187], ["O", 0.6072, 0.3009, 0.762], ["O", 0.0362, 0.5354, 0.9649], ["O", 0.3371, 0.0205, 0.6729], ["Si", 0.6775, 0.3565, 0.7933], ["O", 0.8255, 0.6321, 0.9627], ["O", 0.7373, 0.4974, 0.7237], ["O", 0.8256, 0.0468, 0.6806], ["O", 0.12, 0.6034, 0.9151], ["Ge", 0.9483, 0.1112, 0.6514], ["O", 0.8365, 0.3054, 0.6706], ["O", 0.6411, 0.493, 0.9216], ["O", 0.0444, 0.1429, 0.8684], ["O", 0.1798, 0.374, 0.627], ["O", 0.3056, 0.2957, 0.8229], ["Si", 0.2746, 0.2729, 0.9423], ["Ge", 0.7283, 0.0886, 0.7974], ["O", 0.8383, 0.1474, 0.964], ["Si", 0.1825, 0.69, 0.9462], ["O", 0.999, 0.1911, 0.7281], ["O", 0.1017, 0.9891, 0.7155], ["Ge", 0.4871, 0.1198, 0.8366], ["Si", 0.6463, 0.8513, 0.9318], ["O", 0.5713, 0.0251, 0.6917], ["O", 0.8056, 0.6657, 0.6248], ["O", 0.9892, 0.0039, 0.6283], ["Si", 0.2448, 0.5172, 0.6483], ["Si", 0.2465, 0.0679, 0.7366], ["O", 0.7826, 0.0376, 0.828], ["Si", 0.8172, 0.8028, 0.7528], ["O", 0.6795, 0.3473, 0.9648], ["Si", 0.9654, 0.6527, 0.7889], ["O", 0.517, 0.5248, 0.6253], ["Ge", 0.1194, 0.1613, 0.7074], ["Ge", 0.7563, 0.1567, 0.6934], ["O", 0.3426, 0.2029, 0.9646], ["Si", 0.9784, 0.1469, 0.7622], ["Si", 0.9681, 0.216, 0.8873], ["O", 0.1262, 0.5297, 0.6698], ["O", 0.0138, 0.2083, 0.9205], ["O", 0.8647, 0.1724, 0.6263], ["O", 0.4753, 0.2574, 0.8633], ["O", 0.5643, 0.6906, 0.919], ["O", 0.6917, 0.3623, 0.6281], ["O", 0.2989, 0.8361, 0.9254], ["O", 0.8873, 0.7269, 0.7719], ["O", 0.4785, 0.007, 0.6262], ["O", 0.1487, 0.8061, 0.9654], ["Si", 0.9191, 0.0834, 0.9439], ["O", 0.1248, 0.2178, 0.7805], ["O", 0.3026, 0.7393, 0.7186], ["Si", 0.6656, 0.3258, 0.7284], ["O", 0.3139, 0.6749, 0.9642], ["O", 0.0744, 0.0145, 0.8228], ["O", 0.1925, 0.8636, 0.6262], ["O", 0.6629, 0.6456, 0.6735], ["O", 0.1054, 0.6718, 0.7711], ["O", 0.5894, 0.938, 0.7808], ["Si", 0.9225, 0.7026, 0.8515], ["Si", 0.5247, 0.5373, 0.9322], ["O", 0.7925, 0.1223, 0.8832], ["O", 0.112, 0.2063, 0.6715], ["O", 0.9402, 0.5895, 0.8717], ["O", 0.005, 0.0268, 0.9646], ["O", 0.9904, 0.5097, 0.6249], ["O", 0.5759, 0.9417, 0.9185], ["O", 0.8438, 0.479, 0.7915], ["O", 0.7657, 0.2493, 0.726], ["O", 0.8913, 0.5942, 0.6737], ["O", 0.6389, 0.8096, 0.8661], ["Ge", 0.6808, 0.9873, 0.8602], ["O", 0.3636, 0.0189, 0.7286], ["Si", 0.9788, 0.5047, 0.8968], ["Si", 0.3349, 0.0087, 0.6388], ["Si", 0.6623, 0.6625, 0.6393], ["O", 0.2426, 0.1615, 0.9145], ["O", 0.8162, 0.9445, 0.9237], ["O", 0.5794, 0.7224, 0.8132], ["O", 0.66, 0.2074, 0.8114], ["Ge", 0.2125, 0.1365, 0.8002], ["O", 0.4577, 0.1034, 0.9093], ["Ge", 0.7825, 0.6291, 0.6971], ["O", 0.6663, 0.8094, 0.6266], ["O", 0.3641, 0.0866, 0.8109], ["O", 0.6433, 0.7347, 0.759]]}, "structure_after_r2scan": {"lattice_angstrom": [[9.228, 5.328, 0.0], [-9.228, 5.328, 0.0], [0.0, 0.0, 46.346]], "sites_fractional": [["Si", 0.9963, 0.5012, 0.5903], ["Si", 0.1686, 0.8358, 0.5909], ["Si", 0.998, 0.0009, 0.5927], ["Si", 0.1693, 0.3408, 0.5916], ["Si", 0.3313, 0.6654, 0.5917], ["Si", 0.3333, 0.1661, 0.5911], ["Si", 0.5012, 0.5023, 0.5901], ["Si", 0.6659, 0.8307, 0.5913], ["Si", 0.4991, 0.0019, 0.5912], ["Si", 0.6704, 0.3383, 0.5926], ["Si", 0.8303, 0.6674, 0.5901], ["Si", 0.8392, 0.1675, 0.5913], ["C", 0.166, 0.6675, 0.5781], ["C", 0.3338, 0.0014, 0.5763], ["C", 0.166, 0.1696, 0.5794], ["C", 0.3348, 0.502, 0.5773], ["C", 0.4994, 0.8339, 0.5791], ["C", 0.5008, 0.3338, 0.5787], ["C", 0.6659, 0.6676, 0.576], ["C", 0.8322, 0.9985, 0.578], ["C", 0.6698, 0.1689, 0.5795], ["C", 0.8322, 0.5022, 0.577], ["C", 0.0003, 0.8353, 0.5789], ["C", 0.0015, 0.3362, 0.5776], ["Si", 0.1666, 0.6668, 0.5371], ["Si", 0.3334, 0.0001, 0.5365], ["Si", 0.1663, 0.1671, 0.5376], ["Si", 0.3334, 0.5003, 0.5368], ["Si", 0.4998, 0.8331, 0.5375], ["Si", 0.5004, 0.3332, 0.5373], ["Si", 0.6664, 0.6668, 0.5363], ["Si", 0.8329, 0.9993, 0.5372], ["Si", 0.6673, 0.1672, 0.5376], ["Si", 0.8327, 0.5001, 0.5367], ["Si", 0.0, 0.8339, 0.5373], ["Si", 0.0004, 0.3338, 0.537], ["C", 0.1667, 0.5, 0.5235], ["C", 0.3333, 0.8333, 0.5235], ["C", 0.1667, 1.0, 0.5235], ["C", 0.3333, 0.3333, 0.5235], ["C", 0.5, 0.6667, 0.5235], ["C", 0.5, 0.1667, 0.5235], ["C", 0.6667, 0.5, 0.5235], ["C", 0.8333, 0.8333, 0.5235], ["C", 0.6667, 1.0, 0.5235], ["C", 0.8333, 0.3333, 0.5235], ["C", 0.0, 0.6667, 0.5235], ["C", 0.0, 0.1667, 0.5235], ["Si", 0.1667, 0.5, 0.4826], ["Si", 0.3333, 0.8333, 0.4826], ["Si", 0.1667, 1.0, 0.4826], ["Si", 0.3333, 0.3333, 0.4826], ["Si", 0.5, 0.6667, 0.4826], ["Si", 0.5, 0.1667, 0.4826], ["Si", 0.6667, 0.5, 0.4826], ["Si", 0.8333, 0.8333, 0.4826], ["Si", 0.6667, 1.0, 0.4826], ["Si", 0.8333, 0.3333, 0.4826], ["Si", 0.0, 0.6667, 0.4826], ["Si", 0.0, 0.1667, 0.4826], ["C", 0.1667, 0.6667, 0.469], ["C", 0.3333, 0.0, 0.469], ["C", 0.1667, 0.1667, 0.469], ["C", 0.3333, 0.5, 0.469], ["C", 0.5, 0.8333, 0.469], ["C", 0.5, 0.3333, 0.469], ["C", 0.6667, 0.6667, 0.469], ["C", 0.8333, 0.0, 0.469], ["C", 0.6667, 0.1667, 0.469], ["C", 0.8333, 0.5, 0.469], ["C", 0.0, 0.8333, 0.469], ["C", 0.0, 0.3333, 0.469], ["Si", 0.1667, 0.6667, 0.4283], ["Si", 0.3333, 0.0, 0.4283], ["Si", 0.1667, 0.1667, 0.4283], ["Si", 0.3333, 0.5, 0.4283], ["Si", 0.5, 0.8333, 0.4283], ["Si", 0.5, 0.3333, 0.4283], ["Si", 0.6667, 0.6667, 0.4283], ["Si", 0.8333, 0.0, 0.4283], ["Si", 0.6667, 0.1667, 0.4283], ["Si", 0.8333, 0.5, 0.4283], ["Si", 0.0, 0.8333, 0.4283], ["Si", 0.0, 0.3333, 0.4283], ["C", 1.0, 0.5, 0.4149], ["C", 0.1667, 0.8333, 0.4149], ["C", 0.0, 0.0, 0.4149], ["C", 0.1667, 0.3333, 0.4149], ["C", 0.3333, 0.6667, 0.4149], ["C", 0.3333, 0.1667, 0.4149], ["C", 0.5, 0.5, 0.4149], ["C", 0.6667, 0.8333, 0.4149], ["C", 0.5, 1.0, 0.4149], ["C", 0.6667, 0.3333, 0.4149], ["C", 0.8333, 0.6667, 0.4149], ["C", 0.8333, 0.1667, 0.4149], ["Si", 1.0, 0.5, 0.374], ["Si", 0.1667, 0.8333, 0.374], ["Si", 0.0, 0.0, 0.374], ["Si", 0.1667, 0.3333, 0.374], ["Si", 0.3333, 0.6667, 0.374], ["Si", 0.3333, 0.1667, 0.374], ["Si", 0.5, 0.5, 0.374], ["Si", 0.6667, 0.8333, 0.374], ["Si", 0.5, 1.0, 0.374], ["Si", 0.6667, 0.3333, 0.374], ["Si", 0.8333, 0.6667, 0.374], ["Si", 0.8333, 0.1667, 0.374], ["C", 0.1667, 0.6667, 0.3604], ["C", 0.3333, 0.0, 0.3604], ["C", 0.1667, 0.1667, 0.3604], ["C", 0.3333, 0.5, 0.3604], ["C", 0.5, 0.8333, 0.3604], ["C", 0.5, 0.3333, 0.3604], ["C", 0.6667, 0.6667, 0.3604], ["C", 0.8333, 0.0, 0.3604], ["C", 0.6667, 0.1667, 0.3604], ["C", 0.8333, 0.5, 0.3604], ["C", 0.0, 0.8333, 0.3604], ["C", 0.0, 0.3333, 0.3604], ["H", 0.1667, 0.6667, 0.3373], ["H", 0.3333, 0.0, 0.3373], ["H", 0.1667, 0.1667, 0.3373], ["H", 0.3333, 0.5, 0.3373], ["H", 0.5, 0.8333, 0.3373], ["H", 0.5, 0.3333, 0.3373], ["H", 0.6667, 0.6667, 0.3373], ["H", 0.8333, 0.0, 0.3373], ["H", 0.6667, 0.1667, 0.3373], ["H", 0.8333, 0.5, 0.3373], ["H", 0.0, 0.8333, 0.3373], ["H", 0.0, 0.3333, 0.3373], ["Si", 0.0068, 0.5035, 0.9996], ["Si", 0.1622, 0.8266, 1.0], ["Si", 0.9992, 0.9994, 0.0006], ["Si", 0.1688, 0.329, 0.9993], ["Si", 0.3286, 0.6656, 0.9997], ["Si", 0.3342, 0.1693, 0.0003], ["Si", 0.502, 0.5017, 0.0015], ["Si", 0.662, 0.8307, 0.0015], ["Si", 0.4966, 0.9993, 0.999], ["Si", 0.6692, 0.3328, 0.0006], ["Si", 0.8324, 0.6578, 0.9984], ["Si", 0.8325, 0.1614, 0.9996], ["C", 0.1675, 0.6664, 0.0154], ["C", 0.3307, 0.9994, 0.0124], ["C", 0.1665, 0.1643, 0.0141], ["C", 0.3324, 0.4991, 0.0129], ["C", 0.4964, 0.8327, 0.0134], ["C", 0.5019, 0.3336, 0.0138], ["C", 0.6697, 0.6668, 0.0135], ["C", 0.8316, 0.9968, 0.014], ["C", 0.6662, 0.1638, 0.0125], ["C", 0.8361, 0.4976, 0.0138], ["C", 0.9963, 0.8302, 0.0121], ["C", 0.0009, 0.3308, 0.0118], ["Si", 0.1669, 0.6666, 0.0548], ["Si", 0.3326, 0.9996, 0.0538], ["Si", 0.1666, 0.1662, 0.0545], ["Si", 0.3325, 0.4998, 0.054], ["Si", 0.4986, 0.8332, 0.0541], ["Si", 0.5003, 0.3333, 0.0544], ["Si", 0.668, 0.6669, 0.0543], ["Si", 0.833, 0.9994, 0.0545], ["Si", 0.6667, 0.1659, 0.0539], ["Si", 0.8342, 0.5, 0.0542], ["Si", 0.9987, 0.8322, 0.0537], ["Si", 0.0003, 0.333, 0.0536], ["C", 0.1667, 0.5, 0.0678], ["C", 0.3333, 0.8333, 0.0678], ["C", 0.1667, 1.0, 0.0678], ["C", 0.3333, 0.3333, 0.0678], ["C", 0.5, 0.6667, 0.0678], ["C", 0.5, 0.1667, 0.0678], ["C", 0.6667, 0.5, 0.0678], ["C", 0.8333, 0.8333, 0.0678], ["C", 0.6667, 1.0, 0.0678], ["C", 0.8333, 0.3333, 0.0678], ["C", 0.0, 0.6667, 0.0678], ["C", 0.0, 0.1667, 0.0678], ["Si", 0.1667, 0.5, 0.1087], ["Si", 0.3333, 0.8333, 0.1087], ["Si", 0.1667, 1.0, 0.1087], ["Si", 0.3333, 0.3333, 0.1087], ["Si", 0.5, 0.6667, 0.1087], ["Si", 0.5, 0.1667, 0.1087], ["Si", 0.6667, 0.5, 0.1087], ["Si", 0.8333, 0.8333, 0.1087], ["Si", 0.6667, 1.0, 0.1087], ["Si", 0.8333, 0.3333, 0.1087], ["Si", 0.0, 0.6667, 0.1087], ["Si", 0.0, 0.1667, 0.1087], ["C", 0.1667, 0.6667, 0.1223], ["C", 0.3333, 0.0, 0.1223], ["C", 0.1667, 0.1667, 0.1223], ["C", 0.3333, 0.5, 0.1223], ["C", 0.5, 0.8333, 0.1223], ["C", 0.5, 0.3333, 0.1223], ["C", 0.6667, 0.6667, 0.1223], ["C", 0.8333, 0.0, 0.1223], ["C", 0.6667, 0.1667, 0.1223], ["C", 0.8333, 0.5, 0.1223], ["C", 0.0, 0.8333, 0.1223], ["C", 0.0, 0.3333, 0.1223], ["Si", 0.1667, 0.6667, 0.163], ["Si", 0.3333, 0.0, 0.163], ["Si", 0.1667, 0.1667, 0.163], ["Si", 0.3333, 0.5, 0.163], ["Si", 0.5, 0.8333, 0.163], ["Si", 0.5, 0.3333, 0.163], ["Si", 0.6667, 0.6667, 0.163], ["Si", 0.8333, 0.0, 0.163], ["Si", 0.6667, 0.1667, 0.163], ["Si", 0.8333, 0.5, 0.163], ["Si", 0.0, 0.8333, 0.163], ["Si", 0.0, 0.3333, 0.163], ["C", 1.0, 0.5, 0.1765], ["C", 0.1667, 0.8333, 0.1765], ["C", 0.0, 0.0, 0.1765], ["C", 0.1667, 0.3333, 0.1765], ["C", 0.3333, 0.6667, 0.1765], ["C", 0.3333, 0.1667, 0.1765], ["C", 0.5, 0.5, 0.1765], ["C", 0.6667, 0.8333, 0.1765], ["C", 0.5, 1.0, 0.1765], ["C", 0.6667, 0.3333, 0.1765], ["C", 0.8333, 0.6667, 0.1765], ["C", 0.8333, 0.1667, 0.1765], ["Si", 1.0, 0.5, 0.2173], ["Si", 0.1667, 0.8333, 0.2173], ["Si", 0.0, 0.0, 0.2173], ["Si", 0.1667, 0.3333, 0.2173], ["Si", 0.3333, 0.6667, 0.2173], ["Si", 0.3333, 0.1667, 0.2173], ["Si", 0.5, 0.5, 0.2173], ["Si", 0.6667, 0.8333, 0.2173], ["Si", 0.5, 1.0, 0.2173], ["Si", 0.6667, 0.3333, 0.2173], ["Si", 0.8333, 0.6667, 0.2173], ["Si", 0.8333, 0.1667, 0.2173], ["C", 0.1667, 0.6667, 0.2309], ["C", 0.3333, 0.0, 0.2309], ["C", 0.1667, 0.1667, 0.2309], ["C", 0.3333, 0.5, 0.2309], ["C", 0.5, 0.8333, 0.2309], ["C", 0.5, 0.3333, 0.2309], ["C", 0.6667, 0.6667, 0.2309], ["C", 0.8333, 0.0, 0.2309], ["C", 0.6667, 0.1667, 0.2309], ["C", 0.8333, 0.5, 0.2309], ["C", 0.0, 0.8333, 0.2309], ["C", 0.0, 0.3333, 0.2309], ["H", 0.1667, 0.6667, 0.254], ["H", 0.3333, 0.0, 0.254], ["H", 0.1667, 0.1667, 0.254], ["H", 0.3333, 0.5, 0.254], ["H", 0.5, 0.8333, 0.254], ["H", 0.5, 0.3333, 0.254], ["H", 0.6667, 0.6667, 0.254], ["H", 0.8333, 0.0, 0.254], ["H", 0.6667, 0.1667, 0.254], ["H", 0.8333, 0.5, 0.254], ["H", 0.0, 0.8333, 0.254], ["H", 0.0, 0.3333, 0.254], ["O", 0.1794, 0.3114, 0.9638], ["Si", 0.4449, 0.9592, 0.9307], ["O", 0.1845, 0.0014, 0.7696], ["O", 0.1559, 0.4487, 0.7337], ["O", 0.3466, 0.5249, 0.6764], ["O", 0.9901, 0.6858, 0.8222], ["O", 0.3531, 0.6348, 0.7779], ["O", 0.6436, 0.827, 0.9667], ["O", 0.2238, 0.0135, 0.8695], ["O", 0.5112, 0.5132, 0.9668], ["O", 0.4746, 0.4921, 0.8543], ["O", 0.3641, 0.4008, 0.9221], ["Si", 0.3347, 0.1162, 0.894], ["Si", 0.7574, 0.4731, 0.9431], ["O", 0.9583, 0.8284, 0.8695], ["O", 0.7422, 0.6288, 0.8448], ["O", 0.9944, 0.3596, 0.8814], ["O", 0.8419, 0.4273, 0.9203], ["Ge", 0.2303, 0.5483, 0.7011], ["Si", 0.4428, 0.3459, 0.8382], ["O", 0.53, 0.2256, 0.7038], ["Si", 0.4414, 0.0498, 0.6997], ["O", 0.3328, 0.1446, 0.6262], ["Si", 0.5259, 0.7302, 0.7832], ["O", 0.4918, 0.0091, 0.9638], ["O", 0.8707, 0.9341, 0.766], ["Si", 0.0649, 0.9915, 0.8586], ["Si", 0.6057, 0.6548, 0.8455], ["Ge", 0.8431, 0.4359, 0.6502], ["O", 0.8439, 0.1622, 0.7763], ["O", 0.2713, 0.2086, 0.7274], ["O", 0.5658, 0.3696, 0.8144], ["Ge", 0.2164, 0.612, 0.7543], ["O", 0.501, 0.9695, 0.8553], ["O", 0.3189, 0.6472, 0.627], ["O", 0.8218, 0.757, 0.7205], ["O", 0.596, 0.276, 0.7619], ["O", 0.033, 0.5287, 0.9653], ["O", 0.3312, 0.0011, 0.673], ["Si", 0.6598, 0.3261, 0.7938], ["O", 0.8223, 0.6236, 0.9629], ["O", 0.7116, 0.4759, 0.7236], ["O", 0.8183, 0.0355, 0.6795], ["O", 0.1184, 0.5881, 0.9156], ["Ge", 0.9454, 0.1067, 0.651], ["O", 0.8184, 0.2884, 0.67], ["O", 0.6399, 0.4809, 0.9217], ["O", 0.0297, 0.1165, 0.869], ["O", 0.1772, 0.3647, 0.6273], ["O", 0.2882, 0.2645, 0.8234], ["Si", 0.2693, 0.2604, 0.9427], ["Ge", 0.703, 0.0531, 0.7984], ["O", 0.8337, 0.1381, 0.9642], ["Si", 0.1774, 0.6794, 0.9468], ["O", 0.9756, 0.1524, 0.7298], ["O", 0.0888, 0.9654, 0.7139], ["Ge", 0.4634, 0.0881, 0.8373], ["Si", 0.6401, 0.8362, 0.9323], ["O", 0.563, 0.0038, 0.6945], ["O", 0.805, 0.6616, 0.6252], ["O", 0.9894, 0.0013, 0.6284], ["Si", 0.2403, 0.5078, 0.6484], ["Si", 0.2281, 0.0394, 0.7365], ["O", 0.7607, 0.0085, 0.8292], ["Si", 0.7971, 0.7691, 0.7546], ["O", 0.6771, 0.3388, 0.9654], ["Si", 0.9463, 0.6177, 0.7902], ["O", 0.5158, 0.5221, 0.6254], ["Ge", 0.1031, 0.1383, 0.7083], ["Ge", 0.7464, 0.1412, 0.6931], ["O", 0.3383, 0.1922, 0.9649], ["Si", 0.956, 0.1105, 0.764], ["Si", 0.9571, 0.1949, 0.8876], ["O", 0.1177, 0.5118, 0.6704], ["O", 0.0066, 0.1924, 0.9206], ["O", 0.8645, 0.1704, 0.6263], ["O", 0.4609, 0.2305, 0.8628], ["O", 0.5612, 0.6761, 0.9193], ["O", 0.6857, 0.3567, 0.6279], ["O", 0.2904, 0.8257, 0.9253], ["O", 0.8629, 0.6862, 0.7731], ["O", 0.477, 0.0019, 0.6264], ["O", 0.1449, 0.7975, 0.9657], ["Si", 0.9122, 0.0708, 0.9445], ["O", 0.1007, 0.1845, 0.7827], ["O", 0.2871, 0.7111, 0.7212], ["Si", 0.6535, 0.3063, 0.7283], ["O", 0.3112, 0.6684, 0.9646], ["O", 0.0595, 0.9831, 0.8241], ["O", 0.1896, 0.8569, 0.6261], ["O", 0.6604, 0.6416, 0.6735], ["O", 0.0849, 0.6323, 0.7724], ["O", 0.562, 0.9, 0.7828], ["Si", 0.9091, 0.6767, 0.8528], ["Si", 0.5219, 0.5227, 0.9325], ["O", 0.7809, 0.1026, 0.8833], ["O", 0.1023, 0.1991, 0.6735], ["O", 0.9344, 0.5681, 0.8726], ["O", 0.0002, 0.0173, 0.965], ["O", 0.9862, 0.5017, 0.6255], ["O", 0.5656, 0.922, 0.9182], ["O", 0.8282, 0.4437, 0.7939], ["O", 0.7619, 0.2399, 0.7253], ["O", 0.88, 0.5749, 0.6751], ["O", 0.6228, 0.7836, 0.867], ["Ge", 0.663, 0.9615, 0.8618], ["O", 0.3472, 0.9925, 0.729], ["Si", 0.9755, 0.4868, 0.8979], ["Si", 0.332, 0.0007, 0.6387], ["Si", 0.6615, 0.6594, 0.6391], ["O", 0.2338, 0.146, 0.915], ["O", 0.8095, 0.9319, 0.9242], ["O", 0.5648, 0.6905, 0.8142], ["O", 0.6351, 0.1741, 0.8117], ["Ge", 0.1944, 0.1036, 0.8008], ["O", 0.4521, 0.0897, 0.9097], ["Ge", 0.7698, 0.6116, 0.6973], ["O", 0.6665, 0.807, 0.6268], ["O", 0.3424, 0.0532, 0.8109], ["O", 0.6228, 0.7019, 0.7601]]}, "definitions": "The barrier for holes is the channel's valence edge less the insulator's, and that for electrons is the insulator's conduction edge less the channel's. By our own rule, the glass's valence edge passes over one filled level for every 20 anions, which in oxides usually puts it 0.2 to 0.7 eV under the highest, and with nitrogen can put it further. Its conduction edge passes over up to as many empty levels that are spread over fewer than ten atoms.", "run_times": ["r²SCAN and HSE06 on the channel's crystal (8 atoms): 8 s on 16 vCPUs (Intel Xeon).", "melt, quench and vibrations of the glass with PET-MAD, 6 runs (120 atoms): 1,180 to 2,224 s each on 4 vCPUs (AMD EPYC, Intel Xeon).", "r²SCAN relaxation of the glass in the DFT code, 6 runs (120 atoms): 95 to 246 s each on 16 vCPUs (AMD EPYC, Intel Xeon).", "levels of the glass in the DFT code, once with HSE06 and twice with dielectric-dependent PBE0, 6 runs (120 atoms): 286 to 622 s each on 16 vCPUs (AMD EPYC).", "melt and quench of the insulator on the channel with PET-MAD, 10 runs (288 atoms): 823 to 2,573 s each on 16 vCPUs (AMD EPYC, Intel Xeon).", "r²SCAN relaxation of the stack in the DFT code, 10 runs (384 atoms): 162 to 491 s each on 16 vCPUs (AMD EPYC, Intel Xeon)."]}